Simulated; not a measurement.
{"formula": "V4GeC2As", "space_group": "P-6m2", "property": "surface energy and work function", "of": {"face": "(0 0 0 1)", "termination": "half a plane of As, with V at 1.80 Å beneath it as cut"}, "method": {"name": "r²SCAN on a slab", "program": "dft", "known_error": "In our r²SCAN tests, work functions were 0.2 eV too low on average and up to 0.7 (37 faces of 16 crystals), and five elements' mean surface energies within 21% of measurement; compounds' are untested."}, "notes": ["The surface stress is rough: in our test on one face of a metal, it went from 0.8 to 1.9 N/m with the mesh and the thickness.", "The cut leaves half of one plane on each side, and a face that ends in a whole plane can have very different values.", "The cut breaks 37.1 V–As (2.52 Å) bonds per nm², for the two new faces together.", "The slab is bare and stoichiometric. A learned potential (PET-OMat) chose its cut and starting positions, from which r²SCAN relaxed it. A reconstruction may have been missed, and no other thickness was tried."], "structure": {"cell": {"a": 3.054, "c": 11.658}, "sites": [["V", "2g", 0, 0, 0.3454], ["V", "2h", "1/3", "2/3", 0.1656], ["Ge", "1a", 0, 0, 0], ["C", "2i", "2/3", "1/3", 0.2541], ["As", "1d", "1/3", "2/3", 0.5]], "relaxed_in": "r²SCAN", "starting_structure": "a calculated one from the Open Quantum Materials Database", "slab": {"atoms": 16, "thickness_A": 11.7, "surface_cell": {"a": 3.05, "b": 5.29, "gamma": 90.0}}}, "values": {"surface_energy_J_per_m2": 1.44, "work_function_eV": 5.5, "tensile_surface_stress_averaged_over_directions_N_per_m": 5.4, "outer_atoms_move_out_from_slab_middle_A": {"As": 0.01}}, "ground_state": {"method": "r²SCAN", "program": "dft", "energy_above_hull_meV_per_atom": 22, "magnetic_order": "none"}, "notes_on_the_results": {"notes": ["Another cut of this face gives 1.97 J/m², as the mean of its two sides."]}, "run_times": {"this_property": ["The learned potential PET-OMat, first guess at the structure, which DFT may not use (8 atoms): 11 s on 4 vCPUs (AMD EPYC).", "The learned potential PET-OMat, screening and relaxations of candidate slabs, 3 runs (at most 112 atoms): from 61 s (1 face) to 3.1 min (13 faces) on 16 vCPUs, summing to 5.3 min.", "r²SCAN relaxation in a fixed cell (8 atoms, 144 k-points, cell with vacuum, 4 steps): 14 s on 4 vCPUs (Intel Xeon).", "r²SCAN relaxation in a fixed cell, 3 runs (cell with vacuum): from 27 s (16 atoms, 84 k-points, 4 steps) to 1.9 min (32 atoms, 36 k-points, 6 steps) on 16 vCPUs, summing to 2.9 min.", "r²SCAN single point, 4 runs (8 atoms): from 19 s (324 k-points, cell with vacuum) to 2.3 min (2,340 k-points) on 4 vCPUs (Intel Xeon), summing to 4.8 min.", "r²SCAN single point, 4 runs: from 22 s to 1.8 min (both of those: 32 atoms, 90 k-points, cell with vacuum) on 16 vCPUs, summing to 3.2 min.", "Together these used 3.4 vCPU-hours.", "These runs were for 4 cuts of its faces together."]}}